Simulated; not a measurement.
{"formula": "Sr2MgAsP", "space_group": "Cmc2_1", "property": "band gap", "method": {"name": "HSE06, without phonons or spin–orbit coupling, but for the values that name the coupling", "program": "dft", "known_error": "In our tests on 150 semiconductors to which it gave 1 to 4 eV, HSE06 missed the measured gap by 0.3 eV on average, and was up to about 1 eV too narrow in ionic ones."}, "notes": ["Coordinates of k are in the reciprocal axes of the conventional cell."], "values": {"band_gap_eV": 1.81, "gap_type": "indirect", "valence_top_at": "Γ", "conduction_bottom_at": "zone-boundary point k = (0, 1, 0)", "least_direct_gap_eV": 1.95, "least_direct_gap_at": "Γ", "band_gap_with_spin_orbit_eV": 1.79}, "structure": {"cell": {"a": 4.363, "b": 16.485, "c": 7.674}, "sites": [["Sr", "4a", 0, 0.0396, 0], ["Sr", "4a", 0, 0.2067, 0.3433], ["Mg", "4a", 0, 0.4039, 0.1506], ["As", "4a", 0, 0.4388, 0.7984], ["P", "4a", 0, 0.1701, 0.7307]], "relaxed_in": "r²SCAN+rVV10", "starting_structure": "a calculated one from the Open Quantum Materials Database"}, "ground_state": {"method": "r²SCAN+rVV10", "program": "dft", "energy_above_hull_meV_per_atom": 0, "band_gap_eV": 1.5, "magnetic_order": "none"}, "notes_on_the_results": {"notes": ["The gap with spin–orbit coupling is HSE06's, less the 0.02 eV that the coupling takes from the gap in r²SCAN on this structure."]}, "run_times": {"this_property": ["HSE06 single point (10 atoms, 48 k-points): 21 s on 16 vCPUs (AMD EPYC).", "r²SCAN single point, 2 runs (10 atoms): 8 s (40 k-points) and 26 s (160 k-points) on 4 vCPUs (AMD EPYC).", "r²SCAN single point with band energies, 2 runs (10 atoms, 40 k-points): 13 s (bands at 8 k-points) and 22 s (bands at 45 k-points) on 4 vCPUs (AMD EPYC).", "r²SCAN+SOC single point with band energies (10 atoms, 40 k-points, with a search for the band edges over many further k-points): 39 s on 16 vCPUs (AMD EPYC).", "Together these used 21 vCPU-minutes.", "Of these, the runs added for a study of the band edges with spin–orbit coupling (methods run: r²SCAN, r²SCAN+SOC) used 15 vCPU-minutes.", "A calculation may also rest on runs that weren't added for it."]}}